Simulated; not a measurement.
{"material": "amorphous SiO₂/largely crystalline HfO₂ with an oxide layer of 50% B and 50% Zr", "family": "dipole layers between amorphous silica and largely crystalline hafnia", "design": {"dopant": "B", "codopant": "Zr", "share": 50}, "added_cations_1e14_per_cm2": {"B": 3.63, "Zr": 3.63}, "method": "Learned potentials made this structure. NEP89 quenched the two films, and PET-MAD relaxed them, and then, with every mass set to 25 u, melted the middle of the stack at 5000 K, held it at 3200 K for 4.5 ps, cooled it to 1400 K in 9 ps and then to 100 K, and relaxed it. r²SCAN at 500 eV (PAW, Γ point, dipole correction) then relaxed it for up to 12 steps, towards 0.12 eV/Å. Atoms tagged 0 stayed where the potentials put them, and those tagged 2 moved as one body. The undoped stacks' and crystalline oxides' values were calculated beforehand in the DFT code, with the same PAW files. A threshold shift is the vacuum step of a blank, which is the same stack with a layer of HfO₂, less this stack's.", "check_against_measurements": "This method missed its check: for six elements, differences between mean shifts were 0.32 V off, where 0.25 was allowed and predicting no change gives 0.44. That supports a large change's direction, and not its size. The other quantities are unchecked. No measured shift was compared for B. No measured shift was compared for Zr.", "limits": "There is no silicon channel, gate metal or fixed charge, and the layer was put at the interface by hand. The potentials have no explicit long-range electrostatics. PET-MAD's energies favour large dipoles more than r²SCAN's do, so it probably exaggerates differences between layers. The slab's free faces can set its gap. The melt's height is fixed by an assumed volume for each oxide, which the added thickness mostly repeats.", "note": "This is one small glass. Its step scatters from glass to glass by 0.6 to 1.2 V, depending on the layer, so only the mean of many is a prediction. A state's shares are as the DFT code divides it among the atoms, and another division would give other shares.", "zero_of_the_shifts": "The blank only adds HfO₂ to HfO₂, which should shift nothing, yet its vacuum step lies 0.26 ± 0.05 V from that of the stack with no layer, for an unknown cause. So the zero of these shifts is unsure by about that much, and those from the blank were mostly more negative than the measured ones. This layer's mean shift is negative from the blank and positive from the stack with no layer, so the calculation doesn't show which way it moves a threshold.", "threshold_shift_of_all_cells_V": {"mean": -0.126, "standard_error": 0.064, "cells": 127, "mean_from_the_stack_with_no_layer": 0.138}, "r2SCAN": {"vacuum_step_hafnia_less_silica_eV": -1.796, "slab_gap_eV": 4.007, "highest_filled_state_shares": {"O": 0.94, "Si": 0.0, "Hf": 0.02, "Zr": 0.01, "B": 0.03}, "lowest_empty_state_shares": {"O": 0.4, "Si": 0.0, "Hf": 0.59, "Zr": 0.0, "B": 0.0}, "threshold_shift_V": 0.506, "largest_force_left_eV_per_angstrom": 0.106, "dopants": {"B": {"effective_coordination_number": 2.86, "oxygen_bond_angstrom": 1.367, "share_of_its_oxygens_on_Si": 0.09, "share_of_its_oxygens_on_Hf": 0.45}, "Zr": {"effective_coordination_number": 4.52, "oxygen_bond_angstrom": 2.037, "share_of_its_oxygens_on_Si": 0.18, "share_of_its_oxygens_on_Hf": 0.41}}, "Si_O_Si_bridges": 46, "oxygens_on_one_Si": 4, "O_O_bonds": 0}, "structure_from_the_learned_potentials": {"cell_angstrom": [10.5, 10.5, 29.0], "elements": "O Si O Si O O O Si Si Si Si O O O O O O O Si O O O O O O O O Si Si O O O Si Si Si Si O O O O O Si O Si Si O O Si O O O Si Si Si O O Si O O O O O O O O O O Si Si O O Si O O O Hf Hf O O O O Hf Hf O O Hf O O O Hf Hf O Hf O O O O O O Hf Hf Hf O Hf Hf O O O O O O O O O Hf Hf Hf O O O O Hf Hf O O O Hf O O Hf O Hf Hf O Hf O O O O Hf O O O O O O O O Zr B B O O B O O O O Zr O O Zr O O B Zr", "tags": "0001110010001000011100110010001011000011000011100001111111001111101111101221112211222212211111211122221112111111111222212222221111212121221222221111111111111111111111", "positions_angstrom": [[5.39, 8.342, 5.838], [2.246, 3.444, 5.922], [2.34, 6.485, 7.906], [2.262, 8.992, 11.566], [8.992, 4.948, 10.584], [5.996, 9.147, 13.171], [1.194, 2.421, 5.205], [0.856, 8.887, 6.421], [8.947, 3.952, 9.328], [4.861, 2.137, 6.537], [2.404, 6.354, 6.277], [0.125, 1.775, 7.53], [9.615, 9.01, 10.597], [1.341, 10.381, 5.983], [5.27, 7.155, 8.154], [6.27, 3.005, 6.549], [5.158, 4.375, 8.397], [8.654, 5.643, 18.028], [1.259, 1.407, 11.182], [5.326, 6.66, 12.534], [3.773, 2.955, 5.63], [7.704, 4.504, 8.433], [9.032, 8.584, 13.45], [3.408, 4.8, 12.476], [3.962, 6.274, 5.909], [1.108, 8.76, 8.018], [2.363, 8.141, 10.168], [6.443, 4.4, 7.402], [5.823, 9.786, 6.452], [7.312, 9.922, 5.863], [7.842, 0.221, 10.5], [1.628, 7.661, 5.682], [4.777, 5.289, 13.175], [6.132, 2.736, 11.986], [0.986, 2.712, 8.51], [5.941, 8.342, 9.01], [6.418, 5.698, 6.41], [5.719, 9.681, 8.081], [2.152, 0.096, 11.406], [0.953, 8.653, 12.434], [4.353, 1.982, 8.088], [0.433, 1.247, 6.026], [5.031, 0.62, 5.979], [8.786, 10.09, 6.416], [9.895, 8.357, 12.103], [5.383, 8.424, 10.536], [3.571, 8.624, 12.411], [1.553, 7.498, 8.92], [9.752, 8.802, 6.153], [9.444, 0.815, 5.564], [1.853, 4.984, 5.587], [2.432, 4.052, 11.453], [10.357, 5.803, 10.817], [5.127, 8.237, 12.156], [10.144, 1.305, 11.458], [1.892, 2.632, 12.044], [8.62, 1.588, 10.914], [5.59, 1.448, 12.76], [0.121, 3.906, 9.157], [8.699, 10.322, 8.031], [7.559, 8.278, 9.194], [5.498, 2.77, 10.482], [3.344, 2.097, 17.869], [0.281, 6.681, 9.509], [1.528, 1.715, 9.624], [2.088, 3.343, 7.521], [3.18, 3.769, 10.02], [8.486, 9.576, 9.524], [4.502, 3.172, 9.262], [8.666, 2.388, 9.51], [7.747, 2.554, 11.864], [5.295, 6.881, 6.552], [6.082, 5.725, 18.183], [7.759, 0.5, 23.791], [7.431, 9.25, 21.978], [4.792, 5.744, 19.705], [7.281, 0.391, 18.457], [0.817, 7.617, 19.964], [10.2, 0.505, 23.74], [4.902, 9.256, 21.782], [0.796, 3.758, 16.315], [1.88, 3.836, 18.044], [1.069, 4.0, 22.267], [2.508, 3.999, 23.793], [4.949, 7.504, 23.74], [8.905, 5.75, 23.367], [1.099, 5.752, 18.201], [7.759, 4.0, 23.795], [2.182, 2.25, 21.979], [9.881, 2.246, 19.692], [7.407, 7.501, 18.227], [0.816, 0.409, 20.164], [7.401, 4.064, 18.434], [6.003, 0.54, 20.085], [2.509, 0.499, 23.793], [8.521, 2.233, 17.99], [9.086, 3.693, 15.5], [3.519, 0.552, 19.986], [7.431, 2.251, 21.98], [3.654, 5.749, 23.368], [3.654, 9.248, 23.366], [6.319, 4.001, 22.268], [4.416, 5.49, 14.766], [10.04, 5.76, 19.599], [9.875, 9.221, 19.718], [2.181, 9.25, 21.978], [6.077, 3.964, 20.135], [5.97, 7.508, 20.149], [8.79, 3.988, 19.906], [0.815, 3.962, 20.027], [5.923, 2.351, 18.159], [0.802, 2.087, 18.252], [8.53, 9.309, 18.209], [0.13, 8.134, 16.229], [4.608, 2.297, 19.709], [1.068, 0.5, 22.267], [8.905, 2.25, 23.368], [10.2, 4.005, 23.737], [10.154, 2.257, 21.783], [8.786, 7.434, 19.819], [7.76, 7.5, 23.792], [1.069, 7.5, 22.265], [8.904, 9.25, 23.367], [2.509, 7.498, 23.791], [10.153, 9.259, 21.781], [10.152, 5.759, 21.781], [4.626, 9.156, 19.606], [0.688, 9.475, 17.998], [8.765, 0.546, 19.945], [2.016, 7.578, 17.939], [2.181, 5.749, 21.978], [2.114, 0.52, 18.58], [6.318, 7.5, 22.267], [3.512, 7.247, 19.32], [6.318, 0.499, 22.266], [3.491, 4.396, 16.615], [7.432, 5.749, 21.981], [10.2, 7.505, 23.738], [3.555, 4.11, 19.446], [3.654, 2.249, 23.369], [4.904, 2.256, 21.784], [4.949, 4.004, 23.74], [4.95, 0.502, 23.739], [4.902, 5.759, 21.783], [6.839, 3.778, 16.163], [7.758, 5.543, 14.722], [5.834, 4.081, 12.881], [3.175, 9.357, 18.082], [9.038, 7.185, 14.964], [3.633, 5.608, 15.908], [10.348, 4.442, 15.658], [4.802, 1.373, 15.29], [10.395, 5.686, 15.202], [0.068, 9.393, 16.687], [7.179, 0.564, 16.388], [10.186, 0.055, 16.116], [3.092, 6.729, 16.444], [8.094, 1.146, 14.113], [4.914, 2.835, 16.436], [9.829, 6.744, 12.002], [1.166, 5.022, 11.319], [6.287, 0.338, 14.222], [6.012, 9.196, 18.214], [7.738, 7.71, 16.306], [7.83, 4.418, 15.384], [8.844, 1.513, 15.857]]}, "structure_after_r2SCAN": {"cell_angstrom": [10.5, 10.5, 29.0], "elements": "O Si O Si O O O Si Si Si Si O O O O O O O Si O O O O O O O O Si Si O O O Si Si Si Si O O O O O Si O Si Si O O Si O O O Si Si Si O O Si O O O O O O O O O O Si Si O O Si O O O Hf Hf O O O O Hf Hf O O Hf O O O Hf Hf O Hf O O O O O O Hf Hf Hf O Hf Hf O O O O O O O O O Hf Hf Hf O O O O Hf Hf O O O Hf O O Hf O Hf Hf O Hf O O O O Hf O O O O O O O O Zr B B O O B O O O O Zr O O Zr O O B Zr", "tags": "0001110010001000011100110010001011000011000011100001111111001111101111101221112211222212211111211122221112111111111222212222221111212121221222221111111111111111111111", "positions_angstrom": [[5.39, 8.342, 5.838], [2.246, 3.444, 5.922], [2.34, 6.485, 7.906], [2.309, 8.945, 11.552], [8.992, 4.936, 10.583], [6.08, 8.798, 13.077], [1.194, 2.421, 5.205], [0.856, 8.887, 6.421], [8.945, 3.937, 9.323], [4.861, 2.137, 6.537], [2.404, 6.354, 6.277], [0.125, 1.775, 7.53], [9.694, 8.996, 10.475], [1.341, 10.381, 5.983], [5.27, 7.155, 8.154], [6.27, 3.005, 6.549], [5.158, 4.375, 8.397], [8.752, 5.326, 17.519], [1.314, 1.352, 11.15], [5.325, 6.43, 12.223], [3.773, 2.955, 5.63], [7.704, 4.504, 8.433], [8.969, 8.63, 13.259], [3.357, 4.72, 12.548], [3.962, 6.274, 5.909], [1.108, 8.76, 8.018], [2.395, 8.114, 10.15], [6.443, 4.4, 7.402], [5.823, 9.786, 6.452], [7.312, 9.922, 5.863], [7.887, 0.193, 10.506], [1.628, 7.661, 5.682], [4.842, 5.124, 13.021], [6.174, 2.541, 11.852], [0.986, 2.712, 8.51], [5.941, 8.342, 9.01], [6.418, 5.698, 6.41], [5.719, 9.681, 8.081], [2.221, 0.049, 11.375], [0.967, 8.637, 12.379], [4.353, 1.982, 8.088], [0.433, 1.247, 6.026], [5.031, 0.62, 5.979], [8.786, 10.09, 6.416], [9.918, 8.396, 11.99], [5.324, 8.42, 10.487], [3.586, 8.483, 12.408], [1.553, 7.498, 8.92], [9.752, 8.802, 6.153], [9.444, 0.815, 5.564], [1.853, 4.984, 5.587], [2.426, 4.005, 11.468], [10.365, 5.769, 10.819], [5.112, 8.04, 12.056], [10.202, 1.26, 11.421], [1.923, 2.567, 12.037], [8.679, 1.559, 10.89], [5.752, 1.14, 12.478], [0.121, 3.906, 9.157], [8.699, 10.322, 8.031], [7.555, 8.274, 9.212], [5.546, 2.678, 10.37], [3.451, 1.819, 17.352], [0.3, 6.664, 9.532], [1.568, 1.714, 9.604], [2.088, 3.343, 7.521], [3.216, 3.766, 10.052], [8.498, 9.568, 9.492], [4.505, 3.161, 9.24], [8.71, 2.36, 9.481], [7.797, 2.574, 11.781], [5.295, 6.881, 6.552], [6.166, 5.388, 17.644], [7.878, 0.18, 23.255], [7.55, 8.93, 21.442], [4.898, 5.424, 19.18], [7.416, 0.069, 17.94], [0.946, 7.315, 19.461], [10.319, 0.185, 23.204], [5.022, 8.936, 21.245], [0.927, 3.464, 15.779], [1.972, 3.53, 17.53], [1.188, 3.68, 21.73], [2.627, 3.679, 23.257], [5.069, 7.185, 23.204], [9.024, 5.43, 22.83], [1.18, 5.439, 17.709], [7.878, 3.68, 23.259], [2.301, 1.93, 21.442], [10.008, 1.924, 19.163], [7.505, 7.168, 17.719], [0.943, 0.104, 19.626], [7.516, 3.743, 17.914], [6.122, 0.243, 19.548], [2.628, 0.179, 23.256], [8.647, 1.925, 17.493], [9.238, 3.425, 14.969], [3.635, 0.252, 19.451], [7.55, 1.932, 21.443], [3.773, 5.43, 22.831], [3.774, 8.929, 22.83], [6.438, 3.682, 21.732], [4.735, 5.372, 14.616], [10.125, 5.424, 19.079], [9.988, 8.911, 19.19], [2.3, 8.93, 21.442], [6.199, 3.652, 19.606], [6.104, 7.186, 19.605], [8.909, 3.666, 19.389], [0.932, 3.624, 19.502], [6.036, 2.073, 17.607], [0.895, 1.77, 17.701], [8.639, 8.978, 17.693], [0.161, 7.848, 15.7], [4.723, 1.991, 19.167], [1.187, 0.18, 21.731], [9.024, 1.931, 22.832], [10.319, 3.686, 23.201], [10.273, 1.937, 21.246], [8.917, 7.114, 19.298], [7.879, 7.18, 23.256], [1.188, 7.18, 21.728], [9.024, 8.93, 22.831], [2.628, 7.179, 23.254], [10.272, 8.939, 21.245], [10.272, 5.439, 21.245], [4.744, 8.853, 19.076], [0.796, 9.152, 17.48], [8.885, 0.221, 19.426], [2.087, 7.294, 17.545], [2.3, 5.429, 21.442], [2.24, 0.226, 18.036], [6.438, 7.18, 21.73], [3.625, 6.953, 18.868], [6.437, 0.18, 21.73], [3.564, 4.158, 16.199], [7.551, 5.429, 21.444], [10.319, 7.185, 23.201], [3.666, 3.803, 18.954], [3.773, 1.929, 22.832], [5.023, 1.936, 21.248], [5.068, 3.684, 23.203], [5.069, 0.182, 23.202], [5.022, 5.439, 21.247], [7.012, 3.465, 15.647], [7.872, 5.234, 14.173], [5.748, 3.799, 12.798], [3.283, 9.046, 17.592], [9.121, 6.899, 14.452], [3.782, 5.406, 15.608], [10.49, 4.181, 15.128], [4.997, 1.048, 14.955], [10.531, 5.423, 14.68], [0.192, 9.101, 16.154], [7.432, 0.246, 15.896], [10.431, -0.195, 15.601], [3.178, 6.506, 16.066], [8.312, 0.925, 13.671], [5.049, 2.632, 15.903], [9.843, 6.75, 12.002], [1.15, 4.967, 11.342], [6.528, 0.031, 13.927], [6.119, 8.898, 17.682], [7.811, 7.345, 15.809], [7.977, 4.117, 14.848], [9.102, 1.272, 15.378]]}, "run_times": ["melt and quench of 2 cells with the learned potential PET-MAD, 64 runs (166 atoms): 2,030 to 6,661 s each on 4 vCPUs (AMD EPYC, Intel Xeon).", "r²SCAN relaxation, 127 runs (166 atoms): 93 to 760 s each on 16 vCPUs (AMD EPYC, Intel Xeon).", "HSE06 single point, 4 runs (166 atoms): 392 to 608 s each on 16 vCPUs (AMD EPYC)."]}